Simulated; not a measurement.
{"formula": "Sr2IrP", "space_group": "P2_1/m", "property": "relaxed structure and formation energy", "method": {"name": "r²SCAN+rVV10", "program": "our DFT code"}, "notes": ["A learned potential took the relaxation's first steps, and DFT finished it. No distortion of lower symmetry was looked for, except any that an order of spins or orbitals brings, so the crystal may be unstable against one.", "The values with spin–orbit coupling rest on a further run, with no atom moved. All the others leave it out. In our tests on six compounds, our DFT code and VASP differed by 0.01 eV per atom on average in the coupling's effect on the formation energy.", "The hull is built from a list of measured and predicted phases of these elements, in the same method. Most of those were relaxed by a learned potential and then loosely by DFT, which in a few left the potential's cell as it was.", "In our tests the cohesive energies of 22 transition metals missed by 0.4 eV per atom on average, and a compound carries its elements' errors in proportion.", "A label such as Sr1 counts that element's sites, in the structure's order.", "The formation energy is relative to fcc Sr (ferromagnetic in r²SCAN+rVV10, unlike the real metal; the moments lower that metal by about 8 meV per Sr atom), fcc Ir and black P (measured enthalpies usually start from red P or else from white P, which lies higher).", "Our list of phases has no other structure of this formula, so none was compared."], "caution": "Some of these results are doubtful; see the notes after them.", "values": {"formation_energy_eV_per_atom": -0.8, "energy_above_hull_meV_per_atom": 112, "cohesive_energy_eV_per_atom": 4.56, "band_gap_eV": 0.0, "states_at_fermi_level_per_eV_per_atom": 0.28, "unenhanced_sommerfeld_coefficient_mJ_per_K2_per_mol_of_atoms": 0.65, "density_g_per_cm3": 6.39, "volume_Å3_per_atom": 25.89, "magnetic_order": "none", "formation_energy_with_spin_orbit_eV_per_atom": -0.785, "band_gap_with_spin_orbit_eV": 0.0, "states_at_fermi_level_with_spin_orbit_per_eV_per_atom": 0.27, "dimensions_of_bonding": 3, "is_polar": false, "nearest_neighbours_Å": {"Ir–P": 2.32, "Sr–P": 2.97}, "neighbours": {"Sr1": "4 P (1 at 2.97, 1 at 3.13 and 2 at 3.44 Å) and 1 Ir at 2.99 Å [SrP₄, with angles of 80, 107, 111 and 130°; 2 more Ir at 3.38 Å]", "Sr2": "3 P (1 at 2.99 and 2 at 3.45 Å) and 4 Ir (1 at 3.04, 1 at 3.15 and 2 at 3.41 Å)", "Ir": "2 P at 2.32 Å (144° apart) and 2 Sr at 2.99 and 3.04 Å", "P": "2 Ir at 2.32 Å (144° apart) and 7 Sr at 2.97 to 3.45 Å"}, "shortest_distances_of_other_pairs_Å": {"Sr–Sr": 3.67}, "lowest_mixture_of_other_formulas": [{"formula": "Sr5P3", "space_group": "P6_3/mcm", "share_of_atoms": 0.571, "formation_energy_eV_per_atom": -1.217, "structure_is_by_analogy": true}, {"formula": "SrIr2", "space_group": "Fd-3m", "share_of_atoms": 0.321, "formation_energy_eV_per_atom": -0.304, "structure_is_from": "the Materials Project"}, {"formula": "SrIrP", "space_group": "P2_13", "share_of_atoms": 0.107, "formation_energy_eV_per_atom": -1.107, "structure_is_from": "the Materials Project"}], "energy_above_that_mixture_meV_per_atom": 112}, "structure": {"cell": {"a": 5.525, "b": 4.403, "c": 8.64, "beta": 99.78}, "sites": [["Sr", "2e", 0.2149, 0.25, 0.4208], ["Sr", "2e", 0.7322, 0.25, 0.9291], ["Ir", "2e", 0.1996, 0.25, 0.7653], ["P", "2e", 0.6906, 0.25, 0.2695]], "relaxed_in": "r²SCAN+rVV10", "before_relaxation": {"source": "a calculated one from the Alexandria database", "space_group": "P2_1/m", "cell": {"a": 5.62, "b": 4.412, "c": 8.741, "beta": 100.29}, "sites": [["Sr", "2e", 0.2127, 0.25, 0.419], ["Sr", "2e", 0.7311, 0.25, 0.9322], ["Ir", "2e", 0.1976, 0.25, 0.7658], ["P", "2e", 0.6869, 0.25, 0.2718]]}}, "notes_on_the_results": {"notes": ["The states at the Fermi level are averaged over about 0.1 eV. Its bands overlap so little that this average may be what gives it most of them, so they and the Sommerfeld coefficient are only rough.", "Through its 4 P, Sr1 shares edges with 5 Sr, and corners with 14 Sr (Sr–P–Sr 70 to 143°). Through its 3 P, Sr2 shares edges with 3 Sr, and corners with 12 Sr (Sr–P–Sr 70 to 143°). That count leaves out Ir.", "No lower state came from starting with parallel or opposed spins.", "It has no gap, as the valence and conduction bands overlap, by at least 0.12 eV.", "With spin–orbit coupling it has no gap, as the valence and conduction bands overlap by at least 0.07 eV. Without it there is none, as they overlap by at least 0.12 eV. The two overlaps come from different k-points, so a change in them needn't all be the coupling's."], "on_the_method": {"known_error": "On compounds with a large volume per atom in our tests, it missed measured formation enthalpies by 0.06 eV per atom and volumes by 1.7% on average. Its competing phases and elements may have used any of our builds. Put on one zero, their energies agreed within 0.13 meV per atom in nine of ten, but about one magnetic run in fifty ended in another state."}}, "run_times": {"relaxation_and_ground_state": ["The learned potential PET-MAD, first guess at the structure, which DFT may not use (8 atoms): 11 s on 4 vCPUs (AMD EPYC).", "Our DFT code, r²SCAN+rVV10 single point, 4 runs (8 atoms): from 7 s (168 k-points, light settings) to 13 s (50 k-points, spin-polarised) on 4 vCPUs (Intel Xeon), summing to 38 s.", "Our DFT code, r²SCAN+rVV10 single point, 8 runs: from 9 s (8 atoms, 150 k-points, spin-polarised, light settings) to 16 s (16 atoms, 80 k-points, spin-polarised, light settings) on 16 vCPUs (Intel Xeon), summing to 1.7 min.", "Our DFT code, r²SCAN+rVV10 relaxation (8 atoms, 210 k-points, 8 steps): 18 s on 16 vCPUs (Intel Xeon).", "Our DFT code, r²SCAN+rVV10 single point with band energies, 3 runs (8 atoms, 210 k-points): from 12 s (bands at 41 k-points) to 15 s (bands at 62 k-points) on 16 vCPUs (Intel Xeon), summing to 41 s.", "Our DFT code, r²SCAN+rVV10 single point with density of states (8 atoms, 96 k-points, 768-point k-mesh for the density of states): 14 s on 16 vCPUs (Intel Xeon).", "Our DFT code, r²SCAN+rVV10+SOC single point with density of states (8 atoms, 96 k-points, 768-point k-mesh for the density of states): 2.2 min on 16 vCPUs (Intel Xeon).", "Our DFT code, r²SCAN+rVV10+SOC single point with band energies (8 atoms, 96 k-points, bands at 15 k-points): 20 s on 16 vCPUs (Intel Xeon).", "Together these used 91 vCPU-minutes."]}}